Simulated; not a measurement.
{"formula": "RbTlS", "space_group": "P3m1", "property": "refractive index and optical absorption", "method": {"name": "r²SCAN+rVV10 by independent particles, moved to HSE06's gap, without excitons, local fields, phonons or spin–orbit coupling", "program": "dft", "known_error": "In our tests on 54 crystals with direct gaps over 1.2 eV, it missed the refractive index measured below the gap by 3% on average, while Abbe numbers were about a quarter too high, and absorption near the edge was often only half the measured."}, "notes": ["If p, d or f levels of Tl form a band edge, spin–orbit coupling mixes them, which can shrink the spread between polarisations.", "The onsets share the error of HSE06's gap. In our tests on 150 semiconductors to which it gave 1 to 4 eV, HSE06 missed the measured gap by 0.3 eV on average, and was up to about 1 eV too narrow in ionic ones.", "The remaining notes are on the crystal's structure and ground state.", "The gap in r²SCAN+rVV10 is typically 20 to 30% too narrow, by our tests."], "caution": "Some of these results are doubtful; see the notes after them.", "values": {"refractive_index_at_long_wavelengths": 2.33, "electronic_permittivity": 5.44, "refractive_index_at_589_nm": 2.58, "birefringence_at_long_wavelengths": 0.063, "birefringence_at_589_nm": 0.003, "abbe_number": null, "onset_of_direct_absorption_at_1_per_μm_eV": 2.28, "onset_above_band_gap_eV": 0.08, "onset_of_direct_absorption_at_10_per_μm_eV": 3.08, "direct_absorption_at_589_nm_per_μm": 0, "efficiency_of_an_ideal_solar_cell_0.5_μm_thick_by_direct_absorption_percent": 15.5}, "structure": {"cell": {"a": 4.273, "c": 6.312}, "sites": [["Rb", "1a", 0, 0, 0], ["Tl", "1b", "1/3", "2/3", 0.4557], ["S", "1c", "2/3", "1/3", 0.6819]], "relaxed_in": "r²SCAN+rVV10", "starting_structure": "a calculated one, made by putting other elements into a structure from the Materials Project or the Crystallography Open Database and relaxing it with the learned potential PET-OMat"}, "ground_state": {"method": "r²SCAN+rVV10", "program": "dft", "energy_above_hull_meV_per_atom": 45, "magnetic_order": "none"}, "notes_on_the_results": {"notes": ["Every transition is moved up by 0.36 eV, which makes the least direct gap 2.24 eV, as in HSE06. The band gap in HSE06 is 2.20 eV, and without phonons nothing is absorbed between the two.", "The transition across r²SCAN+rVV10's least direct gap, at A, is allowed: its Kane energy 2|p|²/m is 1.76 eV, as a mean over polarisations (0.00 across c and 5.3 along c).", "Some polarisation reaches 1 per μm at 2.24 eV, and at 2.60 eV all of them do, a spread of 0.36 eV. By axis, it is first reached at 2.60 eV across c and 2.24 eV along c.", "Up to 9 eV, the mean ε₂, smoothed by 0.1 eV, has peaks of 6.4 at 4.0 eV, 11 at 4.8 eV, 7.4 at 6.2 eV and 2.3 at 8.4 eV.", "The mean index rises by 0.2191 from 656 to 486 nm, for an Abbe number of 7.2, which doesn't count, since the crystal absorbs at or near those wavelengths.", "Sunlight (AM1.5G) offers 10.6 mA/cm² above the band gap of 2.20 eV, of which a film 500 nm thick on a mirror, with no reflection at its front, absorbs 8.9. With only the radiative loss of a perfect absorber with that gap, a film's efficiency would be 15.5%.", "Spin–orbit coupling, which is left out, narrows the least direct gap by 0.08 eV, and may move the onsets by as much.", "The remaining notes are on the crystal's structure and ground state.", "The crystal lies 45 meV per atom above another structure of this formula, one from OQMD in space group Pnma."]}, "run_times": {"this_property": ["HSE06 single point with band energies (3 atoms, 108 k-points, bands at 2 k-points): 8 s on 16 vCPUs (AMD EPYC).", "r²SCAN+rVV10 single point with independent-particle optics (3 atoms, 240 k-points, 32 bands, k·p interpolation between the k-points): 10 s on 4 vCPUs (AMD EPYC).", "r²SCAN+rVV10 single point with independent-particle optics (3 atoms, 240 k-points, 1 k-point for the optics, 7 empty bands): 6 s on 4 vCPUs (AMD EPYC).", "Together these used 3.2 vCPU-minutes."]}}